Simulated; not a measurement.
{"formula": "CrSi2", "space_group": "P6_222", "property": "point defect", "of": {"defect": "Al on Si's site"}, "method": {"name": "r²SCAN supercell at one k-point, searched from several starting structures in PBEsol, corrected for its size, and set against HSE06's band edges", "program": "VASP 6.6.1, with our DFT code for the band edges and the permittivity, and pydefect 0.10.1 for the correction", "known_error": "Twenty-four acceptors' levels were 0.26 eV from measured ones on average, and mostly too deep; formation energies were 0.5 eV off for Schottky and Frenkel pairs, nearly all in halides, and a like calculation of neutral oxygen vacancies was 0.8 eV off."}, "notes": ["Charges from +1 to −1 were calculated, in a supercell of 72 atoms whose images lie 9.9 Å apart. There, at one mean-value k-point, away from Γ, VASP relaxed six defect structures with PBEsol, and then, with r²SCAN, the best at each charge that the defect held. A relaxation stops, often at its first step in the second functional, once it is predicted to gain under 4 meV more in the first or 8 meV in the second, and that gain is counted. One that runs out of steps may have up to 50 meV left. The size correction (after Kumagai and Oba) uses a static permittivity of 49 to 56 by axis.", "Only the nearest neighbours are listed, so longer bonds may be left out.", "The remaining notes are on the crystal's structure and ground state.", "A real form can lie above another if it is made at high pressure or temperature. DFT can also misrank two forms, as r²SCAN puts rutile above anatase, and hcp Co above bcc.", "r²SCAN puts the magnetic metals Cr, Fe and Co too low in energy beside many of their compounds, so one that has been made can seem unstable, most of all where that element is among its competing phases.", "In an intermetallic compound, boride, carbide or silicide of a transition metal, the gap in r²SCAN can be too wide as well as too narrow."], "caution": "Some of these results are doubtful; see the notes after them.", "structure": {"cell": {"a": 4.365, "c": 6.314}, "sites": [["Cr", "3c", 0.5, 0, 0], ["Si", "6i", 0.1662, 0.3324, 0]], "relaxed_in": "r²SCAN", "starting_structure": "a measured one from the Crystallography Open Database"}, "values": {"host_band_gap_eV": 1.38, "stable_charges": [0, -1], "further_charges_may_be_stable": true, "transition_levels": [{"charges": "0/-1", "above_valence_band_eV": null, "below_conduction_band_eV": null}], "formation_energy_with_fermi_level_at_valence_band_top_eV": {"0": null, "-1": 0.38}, "formation_energy_with_fermi_level_in_mid_gap_eV": -0.31, "growth_for_these_energies": {"favours_the_defect": "most", "chemical_potentials_from_elements_at_0_K_eV": {"Al": -0.17, "Si": -0.22}, "in_equilibrium_with": ["solid CrAl (structure by analogy)", "solid CrAl₃ from the Materials Project"]}}, "ground_state": {"method": "r²SCAN", "program": "our DFT code", "energy_above_hull_meV_per_atom": 21, "magnetic_order": "none"}, "notes_on_the_results": {"notes": ["Aligned by the mean electrostatic potential, HSE06's valence-band top lies 0.40 eV below r²SCAN's, and its conduction-band bottom 0.38 eV above r²SCAN's, whose gap is 0.60 eV with the supercell's settings. Unless it is said below, a deep level stays put while those edges move, so its depth changes by that edge's shift.", "The level (0/−1) isn't settled: at a charge of 0, not every starting structure settled in the search for a distortion that traps its hole. It isn't known whether the defect can turn positive.", "At a charge of −1, it has 5 Si at 2.46 to 2.53 Å and 5 Cr at 2.49 to 2.56 Å, where Si had 5 Cr at 2.45 to 2.52 Å and 5 Si at 2.45 to 2.52 Å.", "These further numbers aren't settled. With a calculated band mass of 1.1 free-electron masses, a hydrogen-like model would bind the hole at a charge of 0 by under 0.01 eV.", "These numbers aren't settled, and are only for information. With the Fermi level at the valence-band top, the formation energy came out at 0.37 eV or less at a charge of 0. A bound isn't a run's energy, but that of the next charge with a weakly bound carrier added.", "With the Fermi level less than 1.00 eV below the conduction-band bottom its energy is below zero, so it would form until it had pushed the Fermi level back.", "The remaining notes are on the crystal's structure and ground state.", "The crystal lies 21 meV per atom above another structure of this formula, one from the Materials Project in space group I4/mmm."]}, "run_times": {"this_property": ["Our DFT code, r²SCAN single point (9 atoms, 108 k-points): 5 s on 4 vCPUs (AMD EPYC).", "Our DFT code, HSE06 single point with band energies (9 atoms, 180 k-points, bands at 2 k-points): 39 s on 16 vCPUs (AMD EPYC).", "Our DFT code, r²SCAN single point with band energies (9 atoms, 245 k-points, bands at 4 k-points): 5 s on 4 vCPUs (AMD EPYC).", "Our DFT code, r²SCAN DFPT Γ-point phonons, permittivity and Born charges with their ground state (9 atoms, 486 k-points, 486-point k-mesh for the density and further k-points of its own for the field's response): 30 s on 16 vCPUs (AMD EPYC).", "pydefect, finite-size charge corrections, 5 runs: 2 to 3 s each on 4 vCPUs (AMD EPYC), summing to 11 s.", "Its runs, timed or not, include those on the perfect crystal, and any on an element, but not those behind its hull of competing phases."]}}